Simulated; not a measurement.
{"formula": "Rb3Bi", "space_group": "Fm-3m", "property": "phonon spectrum", "method": {"name": "harmonic phonons by finite displacements in r²SCAN+rVV10", "program": "Our DFT code for the forces and phonopy 4.13 for the interpolation, with our own scripts for the force constants and sums", "known_error": "In our tests of r²SCAN, 11 of 136 crystals with a measured structure had an imaginary mode, and in 7 crystals whose lowest mode was at 20i to 73i cm⁻¹, VASP's lay within 9 cm⁻¹ of it."}, "notes": ["The force constants are from frozen waves at 8 distinct wavevectors, on a superlattice that is at least 25 Å across.", "The LO–TO splitting is from Born charges and ε∞ found by perturbation theory in our DFT code with r²SCAN.", "The optical frequencies at Γ are without the shift of the longitudinal modes.", "The zone's boundary is listed only where a wave doubles the cell.", "The dispersion's lines are in the reciprocal axes of the conventional cell, and run from Γ up to the wave that doubles the primitive cell. A point with * is interpolated, which is least sure for the lowest branches, and can make a real mode imaginary. At ζ = 0 the longitudinal modes have their shift for that direction.", "A negative frequency is an imaginary one.", "The vibrations are calculated without spin–orbit coupling, which can shift them with such heavy atoms.", "The remaining notes are on the crystal's structure and ground state.", "The ground state's two gaps alone don't show whether spin–orbit coupling has inverted the bands.", "Without spin–orbit coupling, the gap in r²SCAN+rVV10 of a compound of Pb, Bi or Po can be far wider than the real one, as it is in PbTe and Bi₂Te₃.", "With spin–orbit coupling a gap in r²SCAN+rVV10 is usually too narrow, unless the bands are inverted, so it needn't be nearer the real one than the gap without."], "caution": "Some of these results are doubtful; see the notes after them.", "values": {"has_imaginary_modes": true, "most_imaginary_frequency_cm-1": -10, "most_imaginary_at": "X", "highest_frequency_cm-1": 90, "optical_frequencies_at_gamma_cm-1": [44, 44, 44, 75, 75, 75, 76, 76, 76], "highest_longitudinal_frequency_at_gamma_cm-1": 83, "frequencies_at_zone_boundary_cm-1": {"X": [-10, -10, 40, 49, 49, 55, 60, 60, 62, 85, 89, 89], "L": [27, 27, 33, 33, 33, 58, 69, 75, 75, 79, 79, 85]}, "dispersion_cm-1": {"(ζ, 0, 0)": {"ζ = 0": [0, 0, 0, 44, 44, 60, 75, 75, 75, 76, 76, 83], "ζ = 1/4*": [16, 16, 17, 39, 39, 59, 73, 74, 74, 79, 79, 83], "ζ = 1/2": [27, 27, 30, 30, 30, 60, 66, 70, 70, 84, 84, 84], "ζ = 3/4*": [11, 11, 38, 42, 42, 59, 61, 65, 65, 85, 87, 87], "ζ = 1": [-10, -10, 40, 49, 49, 55, 60, 60, 62, 85, 89, 89]}, "(ζ, ζ, 0)": {"ζ = 0": [0, 0, 0, 44, 44, 60, 75, 75, 75, 76, 76, 83], "ζ = 1/4*": [8, 22, 31, 34, 44, 50, 73, 73, 78, 78, 78, 84], "ζ = 1/2": [7, 20, 36, 42, 46, 51, 67, 68, 74, 77, 82, 88], "ζ = 3/4*": [-7, 22, 27, 48, 51, 54, 61, 63, 70, 81, 87, 88], "ζ = 1": [-10, -10, 40, 49, 49, 55, 60, 60, 62, 85, 89, 89]}, "(ζ, ζ, ζ)": {"ζ = 0": [0, 0, 0, 44, 44, 60, 75, 75, 75, 76, 76, 83], "ζ = 1/8*": [9, 9, 21, 42, 42, 54, 75, 75, 77, 77, 77, 83], "ζ = 1/4": [17, 17, 39, 39, 40, 43, 74, 75, 75, 78, 78, 85], "ζ = 3/8*": [24, 24, 36, 36, 36, 54, 70, 75, 75, 78, 78, 85], "ζ = 1/2": [27, 27, 33, 33, 33, 58, 69, 75, 75, 79, 79, 85]}}, "density_of_states": {"bin_width_cm-1": 5, "percent_of_modes": [0, 1, 3, 5, 5, 5, 5, 4, 5, 7, 5, 5, 6, 7, 9, 7, 10, 9], "percent_imaginary": 0.5}, "mean_frequency_cm-1": null, "zero_point_energy_meV_per_atom": null, "vibrational_entropy_J_per_K_mol_atoms": null, "isochoric_heat_capacity_J_per_K_mol_atoms": null}, "structure": {"cell": {"a": 8.893}, "sites": [["Rb", "4a", 0, 0, 0], ["Rb", "8c", 0.25, 0.25, 0.25], ["Bi", "4b", 0.5, 0.5, 0.5]], "relaxed_in": "r²SCAN+rVV10", "starting_structure": "a calculated one from the Materials Project"}, "ground_state": {"method": "r²SCAN+rVV10", "program": "our DFT code", "energy_above_hull_meV_per_atom": 0, "magnetic_order": "none"}, "notes_on_the_results": {"notes": ["There are imaginary modes at 1 of the 8 wavevectors that were calculated. The lowest calculated mode is 10i cm⁻¹ at X. It has 78% of its kinetic energy on Rb and 22% on Bi, and moves the atoms mostly across the wavevector. Rb moves furthest. So the crystal would probably distort at 0 K, unless zero-point motion prevents it. Heat can make such a structure stable, which harmonic phonons can't show.", "The sums over the modes don't count as values, since they need every mode to be real. With every imaginary mode, which is 0.5% of all, taken as a real one of the same size, the sums over the zone give a mean frequency of 55 cm⁻¹, a zero-point energy of 10.2 meV per atom, and at 298 K an entropy of 61.7 and a heat capacity of 24.8 J/(K·mol of atoms)."]}, "run_times": {"this_property": ["Our DFT code, r²SCAN+rVV10 single point (4 atoms, 8×8×8 k-mesh): 17 s on 4 vCPUs (Intel Xeon).", "Our DFT code, r²SCAN+rVV10 single point, 17 runs: from 14 s (4 atoms, 8×8×8 k-mesh) to 1.8 min (16 atoms, 128 k-points) on 16 vCPUs, summing to 13 min.", "Our DFT code, r²SCAN DFPT permittivity and Born charges with their ground state (4 atoms, 6×6×6 k-mesh, 9×9×9 k-mesh for the density and further k-points of its own for the field's response): 59 s on 4 vCPUs (Intel Xeon).", "phonopy, phonon spectrum and thermal properties from given force constants (4 atoms): 2 s on 4 vCPUs (Intel Xeon).", "phonopy, phonon density of states from given force constants (4 atoms): 3 s on 4 vCPUs (Intel Xeon).", "phonopy, phonon dispersion from given force constants (4 atoms): 3 s on 4 vCPUs (Intel Xeon).", "Together these used 3.5 vCPU-hours."]}}